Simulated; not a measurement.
{"subject": "Diffusion of Ti in place of Si, with one Si vacancy, along the Σ5 (310)[001] symmetric tilt boundary of CoSi2 (fluorite)", "series": ["Vacancies, alone or with a guest, diffusing along the Σ5 (310)[001] symmetric tilt boundary of CoSi2 (fluorite), in which the moving element changes", "Diffusion of Ti in place of Si, with one Si vacancy, along grain boundaries of CoSi2 (fluorite), in which the boundary changes"], "method": "Plane-wave PAW r²SCAN, at a cutoff of 510 eV, with no spin–orbit coupling, zero-point energy, tunnelling or entropy. The periodic cell has 174 sites and one defect, 8.4 Å from its images. Its size is fixed, as are the atoms at its second boundary, 12.4 Å away. The perfect crystal's cell has 96 sites, and meshes that are about as dense. A learned potential proposed the defect's forms and the hops between them, some of several atoms at once, within about 4.5 Å of the boundary. An optimiser of ours then relaxed on r²SCAN's forces the forms that might be lowest, and the forms and saddles of the lowest routes, aiming at 0.03 eV/Å, on 4 k-points and with a Gaussian smearing of 0.25 eV. Those runs had no spin. It passed by those of the host's hops that the potential, corrected by the case's DFT results, put about 0.3 eV or more under their route's top. For some lesser hop it found only a path that stays under the route's top, and no saddle. Hops in which atoms pass from site to site in a ring round the cell, or that take an antisite about half its width from the rest of the defect, were left out. Each relaxed hop was traced from end to end, in steps that move no atom by more than about 1 Å, so a short one may have no points but its ends and its top. No frequencies were calculated. Each energy is a single point on 26 k-points, with a search for lower electronic states, extrapolated from a smearing of 0.15 eV. There the program solves a few k-points and interpolates to the rest, and the search's trials take a coarser mesh. The other methods are such single points on r²SCAN's deciding structures, on 26 k-points, scaled to their own volume of CoSi2: PBEsol (390 eV, lengths × 0.9993) and RPBE (390 eV, lengths × 1.0144). Lengths, charges and moments are r²SCAN's. A route is a chain of hops that carries Ti on without end, at least partly along the named direction, and its migration barrier is its highest point over that defect's lowest form. A guest and its vacancy or extra atom travel together, within about half the cell's width, so routes on which they part are left out. Of the host's atoms only Si was sent from site to site, so forms and routes with antisites weren't sought, though any that turned up count. They could raise or lower the barrier. Each migration barrier counts from the lowest state in its own cell, so where the boundary binds the mover it can have a higher one than the crystal and still carry more.", "known_errors": "In random cases without a gap, a second search, twice as hard and on another potential, changed the easiest direction's value by 0.03 eV on average (2% of the mean value), and by over 0.1 eV in 4 of 32, and the other direction's by 0.02 eV on average (1% of the mean value), and by over 0.1 eV in 3 of 32. In tests, mostly of metals' grain boundaries, a new search in a cell of about twice the area changed the easiest direction's value by 0.15 eV on average (8% of the mean value), and by over 0.1 eV in 7 of 12, and the other direction's by 0.13 eV on average (6% of the mean value), and by over 0.1 eV in 3 of 11. One ordered boundary or interface at 0 K isn't a real one, which is more disordered and has many routes. ", "lab_check": "Too few measurements could be compared to pass or fail our migration barriers in conducting compounds. The mean error of r²SCAN was 1.56 eV for 3 loosely measured activation energies of guests in films of TiN (205% of their size, with all of ours too high). Such measurements disagree widely, and a film may have open gaps between its grains.", "clean_boundary": {"method": "r²SCAN", "crystal": "fluorite", "sigma": 5, "disorientation_deg": 36.87, "energy_J_m2": 1.29, "excess_volume_A": 0.22, "roomiest_hole_radius_A": 2.49, "roomiest_hole_radius_in_the_bulk_A": 2.3, "repeat_in_coincidence_cells": 2, "found_by": "A search of 6,984 trials on interatomic potentials, ranked by the learned PET-MAD, varied the grains' slide, the boundary's number of atoms and its repeat, at the crystal's composition. r²SCAN relaxed the lowest candidates, and this is the lowest of those that ended soundly, or the simplest that ties with it. Another form lies within 3% of its energy."}, "doubts": ["At the boundary a lone Si vacancy's lowest form has antisites in r²SCAN. Those weren't sought systematically beside the guest, so the pair may be only metastable, and its values don't compare with that vacancy's.", "Some of these results are doubtful; see the notes after them."], "in_the_perfect_crystal": [{"defect": "Ti in place of Si, with one Si vacancy", "searched": {"PET-MAD": {"starts": 109, "forms": 17, "paths": 131}, "r²SCAN": {"forms": 4, "paths": 2, "further_tops_looked_at": 3}}, "forms": [{"form": "A", "Ti": {"neighbours_A": {"Co": [2.37, 2.37, 2.37, 2.38], "Si": [2.65, 2.66, 2.66, 2.72, 2.72, 2.72]}, "next_atom_beyond_those_A": 3.67, "Voronoi_volume_A3": 14.3, "from_the_nearest_Si_site_A": 0.11, "Bader_charge_e": 1.43}, "emptiest_Si_site_before_it_was_emptied": {"neighbours_A": {"Co": [2.3, 2.3, 2.3, 2.3], "Si": [2.66, 2.66, 2.66, 2.66, 2.66, 2.66]}, "next_atom_beyond_those_A": 3.76, "Voronoi_volume_A3": 13.5}, "nearest_atom_to_that_site_now_A": 2.12, "Ti_to_that_A": 4.49, "over_the_lowest_form_eV": {"r²SCAN": 0.0}}, {"form": "B", "Ti": {"neighbours_A": {"Co": [2.33, 2.34, 2.37, 2.38], "Si": [2.67, 2.67, 2.68, 2.69, 2.71, 2.71]}, "next_atom_beyond_those_A": 3.69, "Voronoi_volume_A3": 14.1, "from_the_nearest_Si_site_A": 0.06, "Bader_charge_e": 1.42}, "emptiest_Si_site_before_it_was_emptied": {"neighbours_A": {"Co": [2.3, 2.3, 2.3, 2.3], "Si": [2.66, 2.66, 2.66, 2.66, 2.66, 2.66]}, "next_atom_beyond_those_A": 3.76, "Voronoi_volume_A3": 13.5}, "nearest_atom_to_that_site_now_A": 2.15, "Ti_to_that_A": 3.71, "over_the_lowest_form_eV": {"r²SCAN": 0.31}}, {"form": "C", "Ti": {"neighbours_A": {"Co": [2.31, 2.31, 2.4, 2.4], "Si": [2.7, 2.7, 2.7, 2.7, 2.8]}, "next_atom_beyond_those_A": 3.65, "Voronoi_volume_A3": 15.3, "from_the_nearest_Si_site_A": 0.19, "Bader_charge_e": 1.4}, "emptiest_Si_site_before_it_was_emptied": {"neighbours_A": {"Co": [2.3, 2.3, 2.3, 2.3], "Si": [2.66, 2.66, 2.66, 2.66, 2.66, 2.66]}, "next_atom_beyond_those_A": 3.76, "Voronoi_volume_A3": 13.5}, "nearest_atom_to_that_site_now_A": 2.11, "Ti_to_that_A": 2.47, "over_the_lowest_form_eV": {"r²SCAN": 0.44}}, {"form": "D", "Ti": {"neighbours_A": {"Co": [2.44, 2.44, 2.62, 2.62, 2.83, 2.83], "Si": [2.49, 2.49, 2.49, 2.49, 2.66, 2.66]}, "next_atom_beyond_those_A": 4.08, "Voronoi_volume_A3": 13.1, "from_the_nearest_Si_site_A": 2.03, "Bader_charge_e": 1.3}, "emptiest_Si_site_before_it_was_emptied": {"neighbours_A": {"Co": [2.3, 2.3, 2.3, 2.3], "Si": [2.66, 2.66, 2.66, 2.66, 2.66, 2.66]}, "next_atom_beyond_those_A": 3.76, "Voronoi_volume_A3": 13.5}, "nearest_atom_to_that_site_now_A": 2.03, "Ti_to_that_A": 2.03, "over_the_lowest_form_eV": {"r²SCAN": 0.69}}], "main_hops": [{"hop": 1, "between_forms": ["C", "D"], "atoms_that_move_A": [["Ti", 1.91]], "Ti_at_the_top": {"neighbours_A": {"Co": [2.19, 2.2]}, "next_atom_beyond_those_A": 2.67, "Voronoi_volume_A3": 16.5, "Bader_charge_e": 1.38}, "top_over_its_two_ends_eV": {"r²SCAN": [0.93, 0.68]}, "top_over_the_lowest_form_eV": {"r²SCAN": 1.37}}, {"hop": 2, "between_forms": ["B", "C"], "atoms_that_move_A": [["Si", 2.75]], "Si_at_the_top": {"neighbours_A": {"Co": [2.1, 2.1]}, "next_atom_beyond_those_A": 2.74, "Voronoi_volume_A3": 15.8, "Bader_charge_e": 0.79}, "top_over_its_two_ends_eV": {"r²SCAN": [1.82, 1.7]}, "top_over_the_lowest_form_eV": {"r²SCAN": 2.13}}], "lowest_route_in_any_direction": {"hops_in_a_repeat": 12, "repeat_A": 5.32, "highest_hop": 2, "migration_barrier_eV": {"r²SCAN": 2.13, "PBEsol": 1.96, "RPBE": 1.87}}}], "at_the_boundary": [{"defect": "Ti in place of Si, with one Si vacancy", "searched": {"PET-MAD": {"starts": 676, "forms": 515, "paths": 949}, "r²SCAN": {"forms": 79, "paths": 52, "further_tops_looked_at": 103}}, "forms": [{"form": "A", "Ti": {"height_A": 0.01, "neighbours_A": {"Si": [2.5, 2.51, 2.53, 2.56, 2.57, 2.67, 2.71, 2.72, 2.78], "Co": [2.69, 2.75, 2.76, 2.84, 2.87]}, "next_atom_beyond_those_A": 4.32, "Voronoi_volume_A3": 12.9, "from_the_nearest_Si_site_A": 2.26, "Bader_charge_e": 1.34, "moment_muB": -0.01}, "antisites": ["Si on Co, 4.0 Å from the empty site"], "atoms_between_sites": ["Co", "Co", "Si", "Si", "Ti"], "element_of_the_empty_site": "Si", "emptiest_Si_site_before_it_was_emptied": {"height_A": 0.02, "neighbours_A": {"Co": [2.24, 2.26, 2.27], "Si": [2.42, 2.46, 2.46, 2.66]}, "next_atom_beyond_those_A": 2.93, "Voronoi_volume_A3": 13.5}, "nearest_atom_to_that_site_now_A": 1.98, "Ti_to_that_A": 3.88, "host_atoms_well_off_their_sites": 4, "over_the_lowest_form_eV": {"r²SCAN": 0.0}}, {"form": "B", "Ti": {"height_A": 0.02, "neighbours_A": {"Si": [2.49, 2.5, 2.51, 2.56, 2.56, 2.63, 2.65, 2.69, 2.71], "Co": [2.78, 2.81, 2.86, 2.86, 2.91, 2.97]}, "next_atom_beyond_those_A": 4.33, "Voronoi_volume_A3": 12.8, "from_the_nearest_Si_site_A": 2.28, "Bader_charge_e": 1.34, "moment_muB": -0.0}, "emptiest_Si_site_before_it_was_emptied": {"height_A": 0.01, "neighbours_A": {"Co": [2.25, 2.26, 2.31, 2.32], "Si": [2.42, 2.43, 2.67]}, "next_atom_beyond_those_A": 3.09, "Voronoi_volume_A3": 13.7}, "nearest_atom_to_that_site_now_A": 2.05, "Ti_to_that_A": 4.13, "over_the_lowest_form_eV": {"r²SCAN": 0.57}}, {"form": "C", "Ti": {"height_A": 0.65, "neighbours_A": {"Si": [2.47, 2.48, 2.59, 2.68, 2.73, 3.06, 3.07], "Co": [2.55, 2.62, 2.63, 2.77, 3.01, 3.15, 3.17]}, "next_atom_beyond_those_A": 3.78, "Voronoi_volume_A3": 14.6, "from_the_nearest_Si_site_A": 1.07, "Bader_charge_e": 1.38, "moment_muB": -0.06}, "emptiest_Si_site_before_it_was_emptied": {"height_A": 0.96, "neighbours_A": {"Co": [2.18], "Si": [2.39, 2.44, 2.46, 2.51, 2.67, 2.7]}, "next_atom_beyond_those_A": 3.3, "Voronoi_volume_A3": 15.0}, "nearest_atom_to_that_site_now_A": 2.06, "Ti_to_that_A": 2.77, "over_the_lowest_form_eV": {"r²SCAN": 0.73}}, {"form": "D", "Ti": {"height_A": 0.39, "neighbours_A": {"Co": [2.37, 2.66, 2.79], "Si": [2.51, 2.77, 2.81, 2.83, 2.96, 3.0]}, "next_atom_beyond_those_A": 3.25, "Voronoi_volume_A3": 17.5, "from_the_nearest_Si_site_A": 0.81, "Bader_charge_e": 1.43}, "emptiest_Si_site_before_it_was_emptied": {"height_A": 1.23, "neighbours_A": {"Co": [2.22, 2.29, 2.37], "Si": [2.41, 2.53, 2.54, 2.58, 2.62, 2.8]}, "next_atom_beyond_those_A": 3.51, "Voronoi_volume_A3": 13.5}, "nearest_atom_to_that_site_now_A": 1.63, "Ti_to_that_A": 1.63, "over_the_lowest_form_eV": {"r²SCAN": 1.58}}, {"form": "E", "Ti": {"height_A": 0.48, "neighbours_A": {"Co": [2.21], "Si": [2.46, 2.54, 2.71, 2.73, 2.83, 2.85]}, "next_atom_beyond_those_A": 2.94, "Voronoi_volume_A3": 15.9, "from_the_nearest_Si_site_A": 0.73, "Bader_charge_e": 1.33, "moment_muB": -0.01}, "emptiest_Si_site_before_it_was_emptied": {"height_A": 0.01, "neighbours_A": {"Co": [2.25, 2.26, 2.31, 2.32], "Si": [2.42, 2.43, 2.67]}, "next_atom_beyond_those_A": 3.09, "Voronoi_volume_A3": 13.7}, "nearest_atom_to_that_site_now_A": 2.19, "Ti_to_that_A": 3.87, "over_the_lowest_form_eV": {"r²SCAN": 1.69}}, {"form": "F", "Ti": {"height_A": 0.65, "neighbours_A": {"Co": [2.44, 2.45, 2.54, 3.01], "Si": [2.6, 2.75, 2.84, 2.86, 2.88]}, "next_atom_beyond_those_A": 3.08, "Voronoi_volume_A3": 16.4, "from_the_nearest_Si_site_A": 0.61, "Bader_charge_e": 1.41}, "emptiest_Si_site_before_it_was_emptied": {"height_A": 1.23, "neighbours_A": {"Co": [2.22, 2.29, 2.37], "Si": [2.41, 2.53, 2.54, 2.58, 2.62, 2.8]}, "next_atom_beyond_those_A": 3.51, "Voronoi_volume_A3": 13.5}, "nearest_atom_to_that_site_now_A": 2.05, "Ti_to_that_A": 2.05, "over_the_lowest_form_eV": {"r²SCAN": 2.01}}, {"form": "G", "Ti": {"height_A": 0.29, "neighbours_A": {"Co": [2.42, 2.44, 2.56, 2.8, 2.97], "Si": [2.63, 2.65, 2.69, 2.97]}, "next_atom_beyond_those_A": 3.07, "Voronoi_volume_A3": 16.5, "from_the_nearest_Si_site_A": 0.5, "Bader_charge_e": 1.4}, "emptiest_Si_site_before_it_was_emptied": {"height_A": 1.17, "neighbours_A": {"Co": [2.21, 2.3, 2.38], "Si": [2.41, 2.56, 2.59, 2.6, 2.67, 2.79]}, "next_atom_beyond_those_A": 3.48, "Voronoi_volume_A3": 13.8}, "nearest_atom_to_that_site_now_A": 2.12, "Ti_to_that_A": 2.25, "over_the_lowest_form_eV": {"r²SCAN": 2.06}}, {"form": "H", "Ti": {"height_A": 0.04, "neighbours_A": {"Si": [2.47, 2.53, 2.56, 2.57, 2.59, 2.61, 2.65, 2.71, 2.73], "Co": [2.7, 2.72, 2.84, 2.88, 2.93, 3.16]}, "next_atom_beyond_those_A": 4.03, "Voronoi_volume_A3": 12.9, "from_the_nearest_Si_site_A": 2.26, "Bader_charge_e": 1.34, "moment_muB": 0.0}, "emptiest_Si_site_before_it_was_emptied": {"height_A": 0.07, "neighbours_A": {"Co": [2.33, 2.35, 2.37, 2.4], "Si": [2.46, 2.58, 2.67, 2.9, 2.9, 2.95]}, "next_atom_beyond_those_A": 3.34, "Voronoi_volume_A3": 13.3}, "nearest_atom_to_that_site_now_A": 2.33, "Ti_to_that_A": 4.14, "over_the_lowest_form_eV": {"r²SCAN": 2.11}}, {"form": "I", "Ti": {"height_A": 1.08, "neighbours_A": {"Co": [2.3, 2.52, 2.56], "Si": [2.51, 2.58, 2.79, 2.87, 2.92]}, "next_atom_beyond_those_A": 3.03, "Voronoi_volume_A3": 16.3, "from_the_nearest_Si_site_A": 1.04, "Bader_charge_e": 1.42}, "emptiest_Si_site_before_it_was_emptied": {"height_A": 1.23, "neighbours_A": {"Co": [2.22, 2.29, 2.37], "Si": [2.41, 2.53, 2.54, 2.58, 2.62, 2.8]}, "next_atom_beyond_those_A": 3.51, "Voronoi_volume_A3": 13.5}, "nearest_atom_to_that_site_now_A": 1.78, "Ti_to_that_A": 1.78, "host_atoms_well_off_their_sites": 1, "over_the_lowest_form_eV": {"r²SCAN": 2.94}}], "main_hops": [{"hop": 1, "between_forms": ["E", "C"], "atoms_that_move_A": [["Ti", 3.04]], "Ti_at_the_top": {"height_A": 0.76, "neighbours_A": {"Co": [2.26], "Si": [2.39, 2.48, 2.49]}, "next_atom_beyond_those_A": 2.8, "Voronoi_volume_A3": 17.0, "Bader_charge_e": 1.31, "moment_muB": -0.01}, "top_over_its_two_ends_eV": {"r²SCAN": [0.61, 1.57]}, "top_over_the_lowest_form_eV": {"r²SCAN": 2.3}}, {"hop": 2, "between_forms": ["H", "one that isn't listed"], "atoms_that_move_A": [["Si", 2.38]], "Si_at_the_top": {"height_A": 0.81, "neighbours_A": {"Co": [2.16], "Si": [2.33, 2.51], "Ti": [2.71]}, "next_atom_beyond_those_A": 2.84, "Voronoi_volume_A3": 16.0, "Bader_charge_e": -0.06, "moment_muB": 0.01}, "top_over_the_lowest_form_eV": {"r²SCAN": 2.49}}, {"hop": 3, "between_forms": ["H", "B"], "atoms_that_move_A": [["Si", 2.97]], "Si_at_the_top": {"height_A": 0.06, "neighbours_A": {"Co": [2.42, 2.51, 2.62, 2.72, 2.96, 2.99], "Si": [2.46, 2.88, 2.94]}, "next_atom_beyond_those_A": 3.09, "Voronoi_volume_A3": 16.0, "Bader_charge_e": 0.16, "moment_muB": -0.0}, "top_over_its_two_ends_eV": {"r²SCAN": [0.39, 1.93]}, "top_over_the_lowest_form_eV": {"r²SCAN": 2.5}}, {"hop": 4, "between_forms": ["one that isn't listed", "one that isn't listed"], "atoms_that_move_A": [["Si", 2.54]], "Si_at_the_top": {"height_A": 2.05, "neighbours_A": {"Co": [2.18, 2.22]}, "next_atom_beyond_those_A": 2.57, "Voronoi_volume_A3": 14.9, "Bader_charge_e": 0.17}, "top_over_the_lowest_form_eV": {"r²SCAN": 2.52}}, {"hop": 5, "between_forms": ["I", "D"], "atoms_that_move_A": [["Ti", 2.23], ["Si", 2.14]], "Ti_at_the_top": {"height_A": 1.09, "neighbours_A": {"Co": [2.26, 2.73, 2.82], "Si": [2.58, 2.67, 2.77, 2.85, 2.88]}, "next_atom_beyond_those_A": 3.05, "Voronoi_volume_A3": 17.5, "Bader_charge_e": 1.43}, "top_over_its_two_ends_eV": {"r²SCAN": [0.15, 1.51]}, "top_over_the_lowest_form_eV": {"r²SCAN": 3.09}}, {"hop": 6, "between_forms": ["F", "G"], "atoms_that_move_A": [["Si", 2.37], ["Ti", 0.99]], "Ti_at_the_top": {"height_A": 0.01, "neighbours_A": {"Co": [2.39, 2.56, 2.58, 2.59, 2.74], "Si": [2.47, 2.48, 2.55, 2.92]}, "next_atom_beyond_those_A": 3.05, "Voronoi_volume_A3": 14.9, "Bader_charge_e": 1.37}, "top_over_its_two_ends_eV": {"r²SCAN": [1.17, 1.13]}, "top_over_the_lowest_form_eV": {"r²SCAN": 3.18}}], "lowest_route_along_[001]": {"hops_in_a_repeat": 20, "repeat_A": {"[001]": 10.63, "[1-30]": 0.0}, "highest_hop": 4, "migration_barrier_eV": {"r²SCAN": 2.52, "PBEsol": 2.24, "RPBE": 2.07}}, "lowest_route_along_[1-30]": {"hops_in_a_repeat": 24, "repeat_A": {"[001]": 0.0, "[1-30]": 8.4}, "highest_hop": 6, "migration_barrier_eV": {"r²SCAN": 3.18, "PBEsol": 2.82, "RPBE": 2.67}}}], "result": {"in the perfect crystal": {"migration_barrier_eV": {"r²SCAN": 2.13, "PBEsol": 1.96, "RPBE": 1.87}}, "along [001]": {"migration_barrier_eV": {"r²SCAN": 2.52, "PBEsol": 2.24, "RPBE": 2.07}}, "along [1-30]": {"migration_barrier_eV": {"r²SCAN": 3.18, "PBEsol": 2.82, "RPBE": 2.67}}, "segregation_energy_eV_negative_if_bound": {"r²SCAN": -2.63, "PBEsol": -2.42, "RPBE": -2.08}, "easiest_top_over_the_lowest_state_in_the_perfect_crystal_eV": {"r²SCAN": -0.11, "PBEsol": -0.18, "RPBE": -0.01}, "easiest_direction_less_the_perfect_crystal_eV": {"r²SCAN": 0.39, "PBEsol": 0.28, "RPBE": 0.2}, "agreement": "The methods agree on the sign. In r²SCAN, PBEsol and RPBE the migration barrier is higher along the boundary. They span 0.19 eV, or 49% of the largest.", "with_the_segregation_energy_counted": {"about": "That difference plus the segregation energy is the change in the activation energy of the flux that this defect carries, while it's dilute and in equilibrium with the perfect crystal. A strongly bound one soon fills its sites, and then gains less. Another defect may carry more.", "easiest_direction_less_the_perfect_crystal_eV": {"r²SCAN": -2.24, "PBEsol": -2.14, "RPBE": -1.88}, "agreement": "The methods agree on the sign. In r²SCAN, PBEsol and RPBE that flux has a lower activation energy along the boundary. They span 0.36 eV, or 16% of the largest."}, "log10_rates": {"about": "The common logarithm of (kT/h) exp(−E/kT), per second, with that migration barrier as E. The prefactor is assumed, and entropies and correlation are left out, so it may be off by a few powers of ten. It's for a defect that is already there.", "at_100_C": {"easiest direction": {"r²SCAN": -21.1, "PBEsol": -17.4, "RPBE": -15.1, "spread": 6.0}, "perfect crystal": {"r²SCAN": -15.9, "PBEsol": -13.6, "RPBE": -12.4, "spread": 3.5}}, "at_400_C": {"easiest direction": {"r²SCAN": -5.7, "PBEsol": -3.6, "RPBE": -2.4, "spread": 3.3}, "perfect crystal": {"r²SCAN": -2.8, "PBEsol": -1.5, "RPBE": -0.9, "spread": 1.9}}}}, "structures": {"of": "Ti in place of Si, with one Si vacancy, at the boundary, relaxed in r²SCAN", "cell_A": [[10.6311, 0.0, 0.0], [0.0, 8.4046, 0.0], [0.0, 0.0, 24.8159]], "boundary_at_z_A": 12.41, "symbols": "Co Co Co Co Co Co Co Co Co Co Si Si Si Si Si Si Si Si Si Si Si Si Si Si Si Si Si Si Si Si Co Co Co Co Co Co Co Co Co Co Co Co Co Co Co Co Co Co Co Co Co Co Co Co Co Co Co Co Co Co Co Co Co Co Co Co Co Co Co Co Co Co Co Co Co Co Co Co Si Si Si Si Si Si Si Si Si Si Si Si Si Si Si Si Si Si Si Si Si Si Si Si Si Si Si Si Si Si Si Si Si Si Si Si Si Si Si Si Si Si Si Si Si Si Si Si Si Si Si Si Si Si Si Si Si Si Si Si Si Si Si Si Si Si Si Si Si Si Si Si Si Si Si Si Si Si Si Si Si Si Si Si Si Si Si Si Si Si Si Si Si Si Ti", "lowest_form_A": [[2.72, 0.79, 0.03], [8.02, 0.85, 0.06], [5.47, 6.51, 1.22], [7.83, 4.4, 1.83], [2.63, 4.32, 1.97], [8.08, 4.06, 22.85], [5.45, 6.57, 23.54], [0.08, 6.29, 23.7], [10.61, 3.74, 24.37], [4.04, 4.79, 24.64], [3.66, 7.07, 0.01], [0.06, 6.96, 0.96], [9.3, 2.71, 1.14], [1.3, 2.67, 1.15], [3.94, 2.69, 1.15], [6.72, 2.5, 1.17], [1.42, 0.26, 1.95], [9.24, 0.24, 1.96], [4.04, 0.05, 1.97], [6.64, 0.03, 1.98], [1.36, 8.12, 22.98], [9.35, 8.11, 22.99], [9.25, 2.19, 23.51], [1.4, 2.17, 23.52], [6.73, 2.35, 23.58], [3.94, 2.54, 23.59], [6.38, 4.64, 24.62], [8.87, 5.31, 24.75], [1.8, 5.15, 24.79], [7.25, 7.15, 24.79], [5.32, 1.78, 2.72], [10.61, 1.85, 2.81], [2.65, 7.72, 3.64], [8.02, 7.73, 3.68], [10.6, 5.19, 4.47], [5.31, 5.16, 4.57], [8.0, 2.67, 5.33], [2.63, 2.65, 5.35], [10.65, 0.14, 6.26], [5.33, 0.16, 6.15], [2.61, 6.04, 7.05], [8.02, 6.05, 7.06], [0.01, 3.51, 7.97], [5.31, 3.56, 7.78], [2.74, 0.96, 8.78], [7.97, 1.0, 8.78], [0.01, 6.83, 9.74], [5.32, 7.07, 9.54], [7.74, 4.32, 10.43], [2.84, 4.3, 10.47], [5.37, 2.13, 11.22], [10.71, 1.86, 11.22], [-1.2, 3.64, 12.22], [5.35, 4.64, 11.94], [7.94, 7.48, 12.45], [2.73, 7.51, 12.46], [5.33, 1.54, 13.45], [2.56, 4.01, 14.26], [7.96, 4.05, 14.38], [5.3, 6.58, 15.2], [0.0, 6.66, 15.05], [7.94, 0.7, 16.04], [2.68, 0.72, 16.02], [-0.01, 3.25, 16.89], [5.29, 3.24, 16.84], [2.65, 5.76, 17.71], [7.97, 5.78, 17.72], [0.01, 8.26, 18.53], [5.31, 8.28, 18.61], [7.95, 2.39, 19.42], [2.66, 2.37, 19.41], [10.61, 4.88, 20.21], [5.31, 4.89, 20.29], [8.02, 7.47, 21.15], [2.66, 7.45, 21.16], [10.63, 1.37, 21.95], [5.31, 1.63, 22.04], [2.46, 4.04, 22.77], [9.27, 6.0, 2.79], [1.35, 5.99, 2.83], [3.98, 5.97, 2.88], [6.68, 6.01, 3.0], [9.25, 3.53, 3.62], [6.63, 3.49, 3.66], [1.33, 3.51, 3.66], [3.98, 3.47, 3.68], [1.3, 0.98, 4.52], [3.99, 0.99, 4.49], [6.66, 0.99, 4.49], [9.34, 0.99, 4.55], [1.32, 6.87, 5.35], [3.97, 6.87, 5.34], [9.33, 6.89, 5.38], [6.67, 6.88, 5.38], [1.29, 4.34, 6.2], [9.33, 4.34, 6.21], [3.91, 4.35, 6.18], [6.71, 4.37, 6.18], [9.3, 1.84, 7.08], [1.35, 1.82, 7.09], [3.99, 1.83, 7.02], [6.67, 1.83, 7.01], [1.32, 7.71, 7.98], [9.34, 7.71, 7.98], [3.98, 7.72, 7.8], [6.68, 7.76, 7.84], [9.26, 5.17, 8.75], [1.37, 5.17, 8.75], [6.61, 5.25, 8.67], [4.02, 5.24, 8.68], [9.27, 2.75, 9.73], [4.05, 2.68, 9.46], [1.42, 2.67, 9.58], [6.61, 2.68, 9.42], [4.05, 0.3, 10.66], [6.65, 0.29, 10.64], [9.2, 0.2, 10.48], [1.5, 0.19, 10.5], [1.49, 5.98, 11.16], [9.23, 5.82, 11.19], [4.0, 6.2, 11.1], [6.69, 6.22, 11.08], [3.74, 3.2, 12.53], [1.29, 3.68, 12.19], [7.12, 3.22, 12.45], [10.48, 1.75, 13.4], [1.43, 5.8, 13.58], [9.26, 5.64, 13.55], [6.63, 5.75, 13.55], [4.03, 5.72, 13.54], [9.1, 8.27, 14.35], [1.5, 8.32, 14.34], [6.61, 8.26, 14.3], [4.02, 8.28, 14.3], [1.33, 2.4, 15.27], [9.21, 2.44, 15.32], [6.6, 2.37, 15.16], [4.0, 2.38, 15.14], [1.31, 4.93, 16.04], [3.94, 4.88, 16.01], [9.3, 4.95, 16.05], [6.65, 4.9, 16.04], [9.31, 7.43, 16.86], [6.6, 7.44, 16.89], [4.0, 7.44, 16.9], [1.32, 7.43, 16.84], [9.28, 1.54, 17.74], [6.62, 1.56, 17.72], [1.34, 1.55, 17.72], [3.99, 1.55, 17.72], [9.26, 4.07, 18.56], [1.34, 4.06, 18.56], [6.62, 4.08, 18.55], [3.98, 4.07, 18.56], [1.34, 6.59, 19.42], [9.3, 6.6, 19.41], [6.65, 6.6, 19.44], [3.98, 6.58, 19.44], [9.31, 0.7, 20.2], [1.34, 0.67, 20.22], [6.63, 0.72, 20.28], [4.0, 0.72, 20.3], [1.28, 3.16, 21.05], [9.32, 3.17, 21.08], [3.92, 3.25, 21.09], [6.68, 3.25, 21.11], [1.32, 5.75, 21.84], [6.72, 5.71, 21.88], [9.33, 5.73, 21.91], [3.96, 5.67, 22.03], [6.66, 8.32, 22.75], [4.02, 8.32, 22.78], [10.62, -0.61, 12.42]], "top_of_the_easiest_route_A": [[2.72, 0.79, 0.03], [8.02, 0.85, 0.06], [5.47, 6.51, 1.22], [7.83, 4.4, 1.83], [2.63, 4.32, 1.97], [8.08, 4.06, 22.85], [5.45, 6.57, 23.54], [0.08, 6.29, 23.7], [10.61, 3.74, 24.37], [4.04, 4.79, 24.64], [3.66, 7.07, 0.01], [0.06, 6.96, 0.96], [9.3, 2.71, 1.14], [1.3, 2.67, 1.15], [3.94, 2.69, 1.15], [6.72, 2.5, 1.17], [1.42, 0.26, 1.95], [9.24, 0.24, 1.96], [4.04, 0.05, 1.97], [6.64, 0.03, 1.98], [1.36, 8.12, 22.98], [9.35, 8.11, 22.99], [9.25, 2.19, 23.51], [1.4, 2.17, 23.52], [6.73, 2.35, 23.58], [3.94, 2.54, 23.59], [6.38, 4.64, 24.62], [8.87, 5.31, 24.75], [1.8, 5.15, 24.79], [7.25, 7.15, 24.79], [5.31, 1.78, 2.72], [10.6, 1.85, 2.8], [2.65, 7.72, 3.63], [8.0, 7.73, 3.67], [10.6, 5.18, 4.45], [5.3, 5.15, 4.56], [7.95, 2.66, 5.33], [2.66, 2.64, 5.35], [10.63, 0.14, 6.18], [5.29, 0.15, 6.2], [2.65, 6.01, 7.04], [7.96, 6.05, 7.0], [0.01, 3.52, 7.84], [5.29, 3.49, 7.93], [2.58, 0.95, 8.8], [7.95, 0.95, 8.78], [0.03, 7.04, 9.55], [5.28, 6.82, 9.61], [8.07, 4.37, 10.2], [2.57, 4.3, 10.5], [5.26, 1.83, 11.21], [10.48, 2.02, 11.36], [0.17, 4.62, 12.02], [6.55, 3.67, 12.11], [7.92, 7.4, 12.24], [2.68, 7.56, 12.46], [5.16, 2.13, 13.58], [2.78, 4.13, 14.29], [7.97, 3.93, 14.26], [5.51, 6.64, 15.1], [-0.11, 6.6, 15.19], [7.97, 0.7, 16.05], [2.66, 0.7, 16.05], [0.03, 3.23, 16.81], [5.32, 3.28, 16.96], [2.69, 5.8, 17.68], [7.98, 5.72, 17.77], [0.02, 8.28, 18.58], [5.33, 8.27, 18.61], [7.98, 2.38, 19.42], [2.66, 2.39, 19.42], [10.64, 4.88, 20.2], [5.31, 4.91, 20.33], [8.03, 7.47, 21.15], [2.67, 7.45, 21.17], [10.63, 1.37, 21.96], [5.32, 1.63, 22.03], [2.45, 4.04, 22.78], [9.26, 6.0, 2.78], [1.36, 5.99, 2.82], [3.98, 5.97, 2.88], [6.67, 6.0, 3.0], [9.23, 3.53, 3.62], [6.61, 3.48, 3.66], [1.34, 3.5, 3.66], [3.98, 3.47, 3.67], [1.31, 0.99, 4.49], [3.99, 0.98, 4.49], [6.62, 0.98, 4.51], [9.31, 1.0, 4.51], [1.32, 6.86, 5.33], [3.97, 6.86, 5.34], [9.31, 6.88, 5.34], [6.62, 6.88, 5.36], [1.32, 4.35, 6.15], [9.28, 4.35, 6.15], [3.97, 4.31, 6.22], [6.63, 4.32, 6.22], [9.28, 1.82, 7.03], [1.32, 1.82, 7.04], [3.94, 1.81, 7.08], [6.64, 1.82, 7.06], [1.34, 7.71, 7.81], [9.27, 7.73, 7.84], [3.97, 7.71, 7.88], [6.61, 7.71, 7.91], [9.36, 5.26, 8.61], [1.32, 5.2, 8.71], [6.64, 5.2, 8.63], [3.92, 5.14, 8.73], [9.3, 2.63, 9.47], [3.93, 2.66, 9.56], [1.26, 2.67, 9.59], [6.64, 2.68, 9.66], [3.98, 0.12, 10.38], [6.64, 0.12, 10.53], [9.24, 0.21, 10.59], [1.28, 0.28, 10.62], [1.41, 6.21, 11.1], [9.29, 6.09, 11.03], [3.92, 6.06, 11.17], [6.67, 5.86, 11.09], [4.22, 3.83, 12.24], [1.73, 2.97, 12.44], [8.85, 3.48, 12.14], [3.43, 1.26, 12.44], [10.5, 1.27, 13.44], [1.34, 5.8, 13.57], [9.33, 5.67, 13.51], [6.67, 5.59, 13.48], [3.98, 5.98, 13.6], [1.43, 8.18, 14.37], [7.91, 7.62, 14.45], [4.17, 8.46, 14.4], [1.41, 2.45, 15.17], [9.29, 2.38, 15.23], [6.6, 2.39, 15.32], [3.94, 2.46, 15.39], [1.35, 4.94, 16.01], [4.07, 4.99, 16.05], [9.25, 4.87, 16.02], [6.71, 4.88, 16.05], [9.29, 7.42, 16.95], [6.66, 7.42, 16.95], [4.07, 7.46, 16.86], [1.3, 7.44, 16.87], [9.31, 1.55, 17.72], [6.66, 1.54, 17.75], [1.34, 1.55, 17.73], [3.99, 1.56, 17.77], [9.32, 4.03, 18.54], [1.36, 4.08, 18.52], [6.65, 4.08, 18.63], [3.98, 4.11, 18.61], [1.36, 6.59, 19.41], [9.32, 6.59, 19.42], [6.66, 6.59, 19.47], [3.99, 6.6, 19.46], [9.31, 0.7, 20.23], [1.36, 0.68, 20.24], [6.64, 0.72, 20.29], [4.01, 0.73, 20.3], [1.28, 3.16, 21.06], [9.34, 3.18, 21.08], [3.92, 3.25, 21.11], [6.7, 3.25, 21.11], [1.32, 5.75, 21.84], [6.74, 5.71, 21.9], [9.34, 5.72, 21.91], [3.95, 5.67, 22.06], [6.66, 8.32, 22.75], [4.03, 8.32, 22.78], [7.72, 1.43, 13.16]]}, "notes_on_the_results": {"doubts": ["For Ti in place of Si, with one Si vacancy, at the boundary: its lowest form has an atom on another element's site, and might come apart. Such forms weren't sought systematically, so other cells may have one that was missed. In r²SCAN, at the relaxations' settings, it lies 0.11 eV under the lowest relaxed form with none, from which its barriers would be that much lower.", "For Ti in place of Si, with one Si vacancy, at the boundary: its route along [001] passes a form with an atom on another element's site, and such routes weren't sought systematically."]}, "run_times": ["search for forms and paths on the learned potential PET-MAD, 3 runs (173 atoms): 53 to 9,807 s each on 16 vCPUs (AMD EPYC 9755, Intel Xeon).", "r²SCAN relaxations of forms, paths and saddles in the DFT code, 34 runs (173 atoms): 12 to 366 s each on one H100.", "force constants on the learned potential PET-MAD, from which DFT's optimiser starts, 27 runs (173 atoms): 62 to 487 s each on 8 vCPUs (AMD EPYC, AMD EPYC 9755, Intel Xeon).", "search for forms and paths on the learned potential PET-MAD, 26 runs (95 to 173 atoms): 2 to 3,069 s each on 8 vCPUs (AMD EPYC, AMD EPYC 9755, Intel Xeon).", "r²SCAN single point, with a search for lower electronic states, in the DFT code, 15 runs (173 atoms): 45 to 86 s each on one H100.", "PBEsol stresses of the perfect crystal, for its lattice, in the DFT code (3 atoms): 6 s on 16 vCPUs (AMD EPYC).", "PBEsol single point, with a search for lower electronic states, in the DFT code, 4 runs (173 atoms): 21 to 25 s each on one H100.", "RPBE stresses of the perfect crystal, for its lattice, in the DFT code (3 atoms): 6 s on 16 vCPUs (AMD EPYC).", "RPBE single point, with a search for lower electronic states, in the DFT code, 4 runs (173 atoms): 23 to 32 s each on one H100.", "r²SCAN single point, with a search for lower electronic states, in the DFT code (174 atoms): 42 s on one H200.", "PBEsol single point, with a search for lower electronic states, in the DFT code (174 atoms): 25 s on one H200.", "RPBE single point, with a search for lower electronic states, in the DFT code (174 atoms): 19 s on one H200.", "r²SCAN relaxations of forms, paths and saddles in the DFT code, 6 runs (95 atoms): 132 to 786 s each on 8 vCPUs (AMD EPYC 9755).", "r²SCAN single point, with a search for lower electronic states, in the DFT code, 7 runs (95 to 96 atoms): 340 to 752 s each on 8 vCPUs (AMD EPYC, AMD EPYC 9755).", "PBEsol single point, with a search for lower electronic states, in the DFT code, 3 runs (95 to 96 atoms): 149 to 235 s each on 8 vCPUs (AMD EPYC, AMD EPYC 9755).", "RPBE single point, with a search for lower electronic states, in the DFT code, 3 runs (95 to 96 atoms): 137 to 264 s each on 8 vCPUs (AMD EPYC, AMD EPYC 9755)."]}